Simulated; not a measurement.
{"formula": "Ca3ZnAl4O10", "space_group": "Pca2_1", "property": "infrared spectrum", "method": {"name": "r²SCAN, from the harmonic vibrations at Γ and the Born charges", "program": "dft", "known_error": "In our tests of r²SCAN on 200 measured infrared and Raman lines of 41 crystals, half of the frequencies were within 1.6% and nine in ten within 7%, soft ones worst, but no intensity was compared with a measurement."}, "notes": ["By symmetry, the optical modes are 54A2, seen in Raman spectra alone; and 53A1 + 53B1 + 53B2, seen in both Raman and infrared spectra.", "Only a few kinds of bond are examined in naming a mode's motion, so it may also stretch others.", "The lines are at their harmonic, transverse frequencies. Stability away from Γ wasn't calculated. Intensities are areas, averaged over directions and for a mole of the formula as it's written. A relative one has the largest as 100, and is null where symmetry forbids the line. Brackets give the direction of the field that is absorbed. Only the main shares of the kinetic energy are given.", "The remaining notes are on the crystal's structure and ground state.", "The gap in r²SCAN is typically 20 to 30% too narrow, by our tests."], "caution": "Some of these results are doubtful; see the notes after them.", "structure": {"cell": {"a": 16.749, "b": 5.124, "c": 10.688}, "sites": [["Ca", "4a", 0.1059, 0.2094, 0], ["Ca", "4a", 0.1096, 0.2089, 0.3517], ["Ca", "4a", 0.2087, 0.2294, 0.6612], ["Zn", "4a", 0.0797, 0.6485, 0.5221], ["Al", "4a", 0.0302, 0.1361, 0.6748], ["Al", "4a", 0.0754, 0.6338, 0.8207], ["Al", "4a", 0.1646, 0.764, 0.1718], ["Al", "4a", 0.248, 0.7038, 0.9209], ["O", "4a", 0.0045, 0.5098, 0.9235], ["O", "4a", 0.0579, 0.4666, 0.6806], ["O", "4a", 0.0716, 0.9293, 0.1721], ["O", "4a", 0.0719, 0.9749, 0.8078], ["O", "4a", 0.0851, 0.0151, 0.5471], ["O", "4a", 0.1656, 0.4272, 0.1715], ["O", "4a", 0.1697, 0.5087, 0.8622], ["O", "4a", 0.181, 0.4854, 0.4799], ["O", "4a", 0.212, 0.9115, 0.0408], ["O", "4a", 0.2143, 0.9076, 0.301]], "relaxed_in": "r²SCAN", "starting_structure": "a calculated one from the Materials Project"}, "values": {"infrared_active_lines": 159, "strongest_line_cm-1": 782, "its_intensity_km_per_mol": 871, "total_intensity_km_per_mol": 11038, "highest_polar_longitudinal_frequency_cm-1": 938, "lines": [{"frequency_cm-1": 61, "symmetry": "A2", "relative_intensity": null, "raman_active": true, "kinetic_energy": "O 45%, Zn 27%, Al 16%"}, {"frequency_cm-1": 66, "symmetry": "B1 (∥ a)", "relative_intensity": 0, "raman_active": true, "kinetic_energy": "O 46%, Zn 22%, Al 20%"}, {"frequency_cm-1": 69, "symmetry": "A1 (∥ c)", "relative_intensity": 0, "raman_active": true, "kinetic_energy": "O 35%, Ca 31%, Al 20%"}, {"frequency_cm-1": 78, "symmetry": "B2 (∥ b)", "relative_intensity": 0, "raman_active": true, "kinetic_energy": "Ca 38%, O 33%, Al 21%"}, {"frequency_cm-1": 87, "symmetry": "B2 (∥ b)", "relative_intensity": 1, "raman_active": true, "kinetic_energy": "O 51%, Ca 30%"}, {"frequency_cm-1": 88, "symmetry": "A1 (∥ c)", "relative_intensity": 0, "raman_active": true, "kinetic_energy": "O 40%, Zn 28%, Ca 18%"}, {"frequency_cm-1": 91, "symmetry": "A2", "relative_intensity": null, "raman_active": true, "kinetic_energy": "O 39%, Zn 27%, Ca 22%"}, {"frequency_cm-1": 98, "symmetry": "A2", "relative_intensity": null, "raman_active": true, "kinetic_energy": "Ca 59%, O 33%"}, {"frequency_cm-1": 100, "symmetry": "B2 (∥ b)", "relative_intensity": 2, "raman_active": true, "kinetic_energy": "O 59%, Ca 27%"}, {"frequency_cm-1": 101, "symmetry": "B1 (∥ a)", "relative_intensity": 4, "raman_active": true, "kinetic_energy": "O 57%, Ca 30%"}, {"frequency_cm-1": 106, "symmetry": "A1 (∥ c)", "relative_intensity": 3, "raman_active": true, "kinetic_energy": "O 39%, Ca 26%, Zn 23%"}, {"frequency_cm-1": 118, "symmetry": "A2", "relative_intensity": null, "raman_active": true, "kinetic_energy": "Ca 54%, O 24%"}, {"frequency_cm-1": 119, "symmetry": "B1 (∥ a)", "relative_intensity": 3, "raman_active": true, "kinetic_energy": "Ca 42%, O 25%, Zn 23%"}, {"frequency_cm-1": 126, "symmetry": "A2", "relative_intensity": null, "raman_active": true, "kinetic_energy": "Zn 43%, O 31%, Ca 18%"}, {"frequency_cm-1": 126, "symmetry": "B1 (∥ a)", "relative_intensity": 1, "raman_active": true, "kinetic_energy": "Ca 50%, O 34%"}, {"frequency_cm-1": 127, "symmetry": "B2 (∥ b)", "relative_intensity": 0, "raman_active": true, "kinetic_energy": "Zn 32%, O 30%, Ca 24%"}, {"frequency_cm-1": 127, "symmetry": "A1 (∥ c)", "relative_intensity": 0, "raman_active": true, "kinetic_energy": "Ca 53%, O 24%, Al 19%"}, {"frequency_cm-1": 134, "symmetry": "B1 (∥ a)", "relative_intensity": 0, "raman_active": true, "kinetic_energy": "Ca 59%, O 20%"}, {"frequency_cm-1": 135, "symmetry": "A1 (∥ c)", "relative_intensity": 0, "raman_active": true, "kinetic_energy": "O 55%, Ca 32%"}, {"frequency_cm-1": 136, "symmetry": "A2", "relative_intensity": null, "raman_active": true, "kinetic_energy": "Ca 44%, O 26%, Zn 15%"}, {"frequency_cm-1": 139, "symmetry": "B2 (∥ b)", "relative_intensity": 4, "raman_active": true, "kinetic_energy": "Ca 46%, O 26%, Zn 18%"}, {"frequency_cm-1": 140, "symmetry": "A2", "relative_intensity": null, "raman_active": true, "kinetic_energy": "O 41%, Ca 36%, Al 15%"}, {"frequency_cm-1": 142, "symmetry": "A1 (∥ c)", "relative_intensity": 2, "raman_active": true, "kinetic_energy": "Zn 35%, O 25%, Ca 25%"}, {"frequency_cm-1": 146, "symmetry": "B1 (∥ a)", "relative_intensity": 0, "raman_active": true, "kinetic_energy": "Ca 64%, O 19%"}, {"frequency_cm-1": 147, "symmetry": "A1 (∥ c)", "relative_intensity": 0, "raman_active": true, "kinetic_energy": "Ca 40%, O 36%, Zn 17%"}, {"frequency_cm-1": 152, "symmetry": "A2", "relative_intensity": null, "raman_active": true, "kinetic_energy": "Ca 45%, O 40%"}, {"frequency_cm-1": 153, "symmetry": "B2 (∥ b)", "relative_intensity": 0, "raman_active": true, "kinetic_energy": "O 39%, Zn 22%, Ca 20%"}, {"frequency_cm-1": 158, "symmetry": "B1 (∥ a)", "relative_intensity": 14, "raman_active": true, "kinetic_energy": "Ca 41%, Zn 27%, O 26%"}, {"frequency_cm-1": 159, "symmetry": "A1 (∥ c)", "relative_intensity": 2, "raman_active": true, "kinetic_energy": "Ca 40%, O 35%"}, {"frequency_cm-1": 160, "symmetry": "B2 (∥ b)", "relative_intensity": 0, "raman_active": true, "kinetic_energy": "Zn 39%, Ca 39%, O 18%"}, {"frequency_cm-1": 161, "symmetry": "A1 (∥ c)", "relative_intensity": 11, "raman_active": true, "kinetic_energy": "Ca 51%, O 25%, Zn 18%"}, {"frequency_cm-1": 165, "symmetry": "B1 (∥ a)", "relative_intensity": 2, "raman_active": true, "kinetic_energy": "O 35%, Ca 32%, Zn 27%"}, {"frequency_cm-1": 165, "symmetry": "A1 (∥ c)", "relative_intensity": 0, "raman_active": true, "kinetic_energy": "O 43%, Ca 37%, Al 15%"}, {"frequency_cm-1": 168, "symmetry": "B1 (∥ a)", "relative_intensity": 12, "raman_active": true, "kinetic_energy": "O 46%, Ca 21%, Zn 19%"}, {"frequency_cm-1": 170, "symmetry": "A2", "relative_intensity": null, "raman_active": true, "kinetic_energy": "O 40%, Ca 26%, Al 20%"}, {"frequency_cm-1": 170, "symmetry": "B2 (∥ b)", "relative_intensity": 0, "raman_active": true, "kinetic_energy": "Ca 51%, O 21%, Zn 19%"}, {"frequency_cm-1": 173, "symmetry": "B2 (∥ b)", "relative_intensity": 0, "raman_active": true, "kinetic_energy": "Ca 51%, O 26%, Al 15%"}, {"frequency_cm-1": 174, "symmetry": "A2", "relative_intensity": null, "raman_active": true, "kinetic_energy": "O 44%, Ca 26%, Al 20%"}, {"frequency_cm-1": 177, "symmetry": "B2 (∥ b)", "relative_intensity": 2, "raman_active": true, "kinetic_energy": "Ca 48%, O 35%"}, {"frequency_cm-1": 179, "symmetry": "A1 (∥ c)", "relative_intensity": 0, "raman_active": true, "kinetic_energy": "Ca 43%, O 33%, Al 20%"}, {"frequency_cm-1": 184, "symmetry": "B1 (∥ a)", "relative_intensity": 5, "raman_active": true, "kinetic_energy": "Ca 41%, O 37%"}, {"frequency_cm-1": 187, "symmetry": "A2", "relative_intensity": null, "raman_active": true, "kinetic_energy": "Ca 57%, O 24%, Al 17%"}, {"frequency_cm-1": 188, "symmetry": "A1 (∥ c)", "relative_intensity": 3, "raman_active": true, "kinetic_energy": "O 40%, Ca 32%, Al 20%"}, {"frequency_cm-1": 191, "symmetry": "A2", "relative_intensity": null, "raman_active": true, "kinetic_energy": "O 58%, Ca 16%"}, {"frequency_cm-1": 196, "symmetry": "B2 (∥ b)", "relative_intensity": 2, "raman_active": true, "kinetic_energy": "Ca 41%, O 40%"}, {"frequency_cm-1": 197, "symmetry": "B1 (∥ a)", "relative_intensity": 3, "raman_active": true, "kinetic_energy": "Ca 41%, O 29%, Zn 20%"}, {"frequency_cm-1": 198, "symmetry": "A2", "relative_intensity": null, "raman_active": true, "kinetic_energy": "Ca 63%, O 20%"}, {"frequency_cm-1": 200, "symmetry": "B2 (∥ b)", "relative_intensity": 8, "raman_active": true, "kinetic_energy": "Ca 39%, O 26%, Zn 21%"}, {"frequency_cm-1": 202, "symmetry": "B2 (∥ b)", "relative_intensity": 2, "raman_active": true, "kinetic_energy": "Ca 45%, O 38%"}, {"frequency_cm-1": 202, "symmetry": "A1 (∥ c)", "relative_intensity": 5, "raman_active": true, "kinetic_energy": "Ca 41%, O 38%"}, {"frequency_cm-1": 204, "symmetry": "A2", "relative_intensity": null, "raman_active": true, "kinetic_energy": "O 41%, Ca 38%"}, {"frequency_cm-1": 208, "symmetry": "B1 (∥ a)", "relative_intensity": 0, "raman_active": true, "kinetic_energy": "Ca 42%, O 38%"}, {"frequency_cm-1": 210, "symmetry": "A2", "relative_intensity": null, "raman_active": true, "kinetic_energy": "O 55%, Ca 25%"}, {"frequency_cm-1": 212, "symmetry": "B2 (∥ b)", "relative_intensity": 2, "raman_active": true, "kinetic_energy": "Ca 47%, O 33%"}, {"frequency_cm-1": 213, "symmetry": "B1 (∥ a)", "relative_intensity": 13, "raman_active": true, "kinetic_energy": "O 46%, Ca 27%, Al 18%"}, {"frequency_cm-1": 213, "symmetry": "A1 (∥ c)", "relative_intensity": 3, "raman_active": true, "kinetic_energy": "Ca 54%, O 37%"}, {"frequency_cm-1": 217, "symmetry": "B1 (∥ a)", "relative_intensity": 0, "raman_active": true, "kinetic_energy": "O 50%, Ca 36%"}, {"frequency_cm-1": 222, "symmetry": "B2 (∥ b)", "relative_intensity": 0, "raman_active": true, "kinetic_energy": "Ca 42%, O 32%"}, {"frequency_cm-1": 222, "symmetry": "A1 (∥ c)", "relative_intensity": 13, "raman_active": true, "kinetic_energy": "Ca 40%, O 39%"}, {"frequency_cm-1": 223, "symmetry": "A2", "relative_intensity": null, "raman_active": true, "kinetic_energy": "O 44%, Ca 24%, Zn 20%"}, {"frequency_cm-1": 234, "symmetry": "B1 (∥ a)", "relative_intensity": 0, "raman_active": true, "kinetic_energy": "O 38%, Ca 24%, Zn 19%"}, {"frequency_cm-1": 235, "symmetry": "A1 (∥ c)", "relative_intensity": 1, "raman_active": true, "kinetic_energy": "O 54%, Ca 27%"}, {"frequency_cm-1": 235, "symmetry": "A2", "relative_intensity": null, "raman_active": true, "kinetic_energy": "Ca 43%, O 38%"}, {"frequency_cm-1": 239, "symmetry": "B1 (∥ a)", "relative_intensity": 18, "raman_active": true, "kinetic_energy": "O 49%, Ca 26%, Al 24%"}, {"frequency_cm-1": 240, "symmetry": "B2 (∥ b)", "relative_intensity": 0, "raman_active": true, "kinetic_energy": "O 67%, Al 17%"}, {"frequency_cm-1": 245, "symmetry": "B2 (∥ b)", "relative_intensity": 4, "raman_active": true, "kinetic_energy": "O 58%, Ca 26%"}, {"frequency_cm-1": 245, "symmetry": "A1 (∥ c)", "relative_intensity": 0, "raman_active": true, "kinetic_energy": "O 52%, Al 21%, Ca 19%"}, {"frequency_cm-1": 245, "symmetry": "B1 (∥ a)", "relative_intensity": 2, "raman_active": true, "kinetic_energy": "Ca 57%, O 30%"}, {"frequency_cm-1": 248, "symmetry": "A2", "relative_intensity": null, "raman_active": true, "kinetic_energy": "O 48%, Ca 28%, Al 21%"}, {"frequency_cm-1": 253, "symmetry": "B1 (∥ a)", "relative_intensity": 6, "raman_active": true, "kinetic_energy": "O 40%, Ca 39%, Al 16%"}, {"frequency_cm-1": 257, "symmetry": "A2", "relative_intensity": null, "raman_active": true, "kinetic_energy": "Ca 63%, O 24%"}, {"frequency_cm-1": 258, "symmetry": "B2 (∥ b)", "relative_intensity": 1, "raman_active": true, "kinetic_energy": "O 52%, Ca 23%"}, {"frequency_cm-1": 258, "symmetry": "A1 (∥ c)", "relative_intensity": 1, "raman_active": true, "kinetic_energy": "Ca 64%, O 27%"}, {"frequency_cm-1": 262, "symmetry": "A2", "relative_intensity": null, "raman_active": true, "kinetic_energy": "O 46%, Al 24%, Ca 23%"}, {"frequency_cm-1": 264, "symmetry": "A1 (∥ c)", "relative_intensity": 10, "raman_active": true, "kinetic_energy": "O 45%, Ca 37%"}, {"frequency_cm-1": 269, "symmetry": "B1 (∥ a)", "relative_intensity": 0, "raman_active": true, "kinetic_energy": "O 74%, Al 18%"}, {"frequency_cm-1": 272, "symmetry": "A1 (∥ c)", "relative_intensity": 0, "raman_active": true, "kinetic_energy": "O 70%, Al 16%"}, {"frequency_cm-1": 272, "symmetry": "B2 (∥ b)", "relative_intensity": 33, "raman_active": true, "kinetic_energy": "Ca 41%, O 37%, Al 20%"}, {"frequency_cm-1": 275, "symmetry": "A1 (∥ c)", "relative_intensity": 5, "raman_active": true, "kinetic_energy": "Ca 38%, O 38%, Al 19%"}, {"frequency_cm-1": 277, "symmetry": "B2 (∥ b)", "relative_intensity": 1, "raman_active": true, "kinetic_energy": "O 47%, Al 35%, Ca 18%"}, {"frequency_cm-1": 278, "symmetry": "A2", "relative_intensity": null, "raman_active": true, "kinetic_energy": "O 71%, Ca 15%"}, {"frequency_cm-1": 278, "symmetry": "B1 (∥ a)", "relative_intensity": 0, "raman_active": true, "kinetic_energy": "O 61%, Al 27%"}, {"frequency_cm-1": 283, "symmetry": "A2", "relative_intensity": null, "raman_active": true, "kinetic_energy": "O 53%, Ca 26%, Al 19%"}, {"frequency_cm-1": 285, "symmetry": "B2 (∥ b)", "relative_intensity": 0, "raman_active": true, "kinetic_energy": "O 51%, Ca 31%, Al 18%"}, {"frequency_cm-1": 288, "symmetry": "B1 (∥ a)", "relative_intensity": 3, "raman_active": true, "kinetic_energy": "O 53%, Ca 23%, Al 21%"}, {"frequency_cm-1": 289, "symmetry": "A2", "relative_intensity": null, "raman_active": true, "kinetic_energy": "O 60%, Al 26%"}, {"frequency_cm-1": 291, "symmetry": "A1 (∥ c)", "relative_intensity": 13, "raman_active": true, "kinetic_energy": "O 54%, Al 23%, Ca 21%"}, {"frequency_cm-1": 291, "symmetry": "B2 (∥ b)", "relative_intensity": 0, "raman_active": true, "kinetic_energy": "O 61%, Al 22%"}, {"frequency_cm-1": 294, "symmetry": "B2 (∥ b)", "relative_intensity": 2, "raman_active": true, "kinetic_energy": "O 64%, Al 21%"}, {"frequency_cm-1": 295, "symmetry": "A2", "relative_intensity": null, "raman_active": true, "kinetic_energy": "O 53%, Al 29%, Ca 16%"}, {"frequency_cm-1": 295, "symmetry": "B1 (∥ a)", "relative_intensity": 0, "raman_active": true, "kinetic_energy": "O 60%, Ca 20%, Al 18%"}, {"frequency_cm-1": 298, "symmetry": "B1 (∥ a)", "relative_intensity": 0, "raman_active": true, "kinetic_energy": "O 48%, Ca 31%, Al 20%"}, {"frequency_cm-1": 298, "symmetry": "A1 (∥ c)", "relative_intensity": 27, "raman_active": true, "kinetic_energy": "O 75%, Al 18%"}, {"frequency_cm-1": 303, "symmetry": "B2 (∥ b)", "relative_intensity": 7, "raman_active": true, "kinetic_energy": "O 65%, Al 17%, Ca 17%"}, {"frequency_cm-1": 304, "symmetry": "A2", "relative_intensity": null, "raman_active": true, "kinetic_energy": "O 57%, Ca 28%"}, {"frequency_cm-1": 304, "symmetry": "A1 (∥ c)", "relative_intensity": 5, "raman_active": true, "kinetic_energy": "O 85%"}, {"frequency_cm-1": 305, "symmetry": "B1 (∥ a)", "relative_intensity": 0, "raman_active": true, "kinetic_energy": "O 57%, Al 21%, Ca 20%"}, {"frequency_cm-1": 308, "symmetry": "B2 (∥ b)", "relative_intensity": 8, "raman_active": true, "kinetic_energy": "O 70%, Al 23%"}, {"frequency_cm-1": 311, "symmetry": "B1 (∥ a)", "relative_intensity": 13, "raman_active": true, "kinetic_energy": "O 60%, Al 21%, Ca 18%"}, {"frequency_cm-1": 319, "symmetry": "A1 (∥ c)", "relative_intensity": 2, "raman_active": true, "kinetic_energy": "O 75%, Al 15%"}, {"frequency_cm-1": 321, "symmetry": "B1 (∥ a)", "relative_intensity": 0, "raman_active": true, "kinetic_energy": "O 73%"}, {"frequency_cm-1": 324, "symmetry": "B2 (∥ b)", "relative_intensity": 7, "raman_active": true, "kinetic_energy": "O 73%, Ca 23%"}, {"frequency_cm-1": 328, "symmetry": "A1 (∥ c)", "relative_intensity": 12, "raman_active": true, "kinetic_energy": "O 45%, Al 35%, Ca 19%"}, {"frequency_cm-1": 329, "symmetry": "A1 (∥ c)", "relative_intensity": 4, "raman_active": true, "kinetic_energy": "O 58%, Ca 21%, Al 15%"}, {"frequency_cm-1": 330, "symmetry": "A2", "relative_intensity": null, "raman_active": true, "kinetic_energy": "O 58%, Ca 26%"}, {"frequency_cm-1": 332, "symmetry": "A2", "relative_intensity": null, "raman_active": true, "kinetic_energy": "O 70%, Al 22%"}, {"frequency_cm-1": 334, "symmetry": "B2 (∥ b)", "relative_intensity": 26, "raman_active": true, "kinetic_energy": "O 63%, Ca 24%"}, {"frequency_cm-1": 340, "symmetry": "A2", "relative_intensity": null, "raman_active": true, "kinetic_energy": "O 72%, Al 23%"}, {"frequency_cm-1": 342, "symmetry": "B1 (∥ a)", "relative_intensity": 9, "raman_active": true, "kinetic_energy": "O 74%, Al 19%"}, {"frequency_cm-1": 354, "symmetry": "A2", "relative_intensity": null, "raman_active": true, "kinetic_energy": "O 62%, Al 30%"}, {"frequency_cm-1": 357, "symmetry": "B2 (∥ b)", "relative_intensity": 0, "raman_active": true, "kinetic_energy": "O 60%, Al 33%"}, {"frequency_cm-1": 363, "symmetry": "A1 (∥ c)", "relative_intensity": 16, "raman_active": true, "kinetic_energy": "O 72%, Al 24%"}, {"frequency_cm-1": 370, "symmetry": "B1 (∥ a)", "relative_intensity": 29, "raman_active": true, "kinetic_energy": "O 57%, Al 29%"}, {"frequency_cm-1": 374, "symmetry": "A1 (∥ c)", "relative_intensity": 12, "raman_active": true, "kinetic_energy": "O 55%, Al 38%"}, {"frequency_cm-1": 382, "symmetry": "A2", "relative_intensity": null, "raman_active": true, "kinetic_energy": "O 63%, Al 29%"}, {"frequency_cm-1": 388, "symmetry": "B1 (∥ a)", "relative_intensity": 2, "raman_active": true, "kinetic_energy": "O 60%, Al 30%"}, {"frequency_cm-1": 390, "symmetry": "A2", "relative_intensity": null, "raman_active": true, "kinetic_energy": "O 64%, Al 27%"}, {"frequency_cm-1": 395, "symmetry": "A1 (∥ c)", "relative_intensity": 0, "raman_active": true, "kinetic_energy": "O 59%, Al 32%"}, {"frequency_cm-1": 398, "symmetry": "B1 (∥ a)", "relative_intensity": 0, "raman_active": true, "kinetic_energy": "O 66%, Al 27%"}, {"frequency_cm-1": 398, "symmetry": "B2 (∥ b)", "relative_intensity": 0, "raman_active": true, "kinetic_energy": "O 68%, Al 26%"}, {"frequency_cm-1": 403, "symmetry": "B2 (∥ b)", "relative_intensity": 1, "raman_active": true, "kinetic_energy": "O 61%, Al 28%"}, {"frequency_cm-1": 405, "symmetry": "A2", "relative_intensity": null, "raman_active": true, "kinetic_energy": "O 59%, Al 31%"}, {"frequency_cm-1": 407, "symmetry": "A1 (∥ c)", "relative_intensity": 0, "raman_active": true, "kinetic_energy": "O 69%, Al 26%"}, {"frequency_cm-1": 409, "symmetry": "B2 (∥ b)", "relative_intensity": 7, "raman_active": true, "kinetic_energy": "O 70%, Al 24%"}, {"frequency_cm-1": 426, "symmetry": "A1 (∥ c)", "relative_intensity": 20, "raman_active": true, "kinetic_energy": "O 70%, Al 25%"}, {"frequency_cm-1": 427, "symmetry": "B1 (∥ a)", "relative_intensity": 19, "raman_active": true, "kinetic_energy": "O 69%, Al 28%"}, {"frequency_cm-1": 428, "symmetry": "B2 (∥ b)", "relative_intensity": 0, "raman_active": true, "kinetic_energy": "O 73%, Al 22%"}, {"frequency_cm-1": 429, "symmetry": "B1 (∥ a)", "relative_intensity": 2, "raman_active": true, "kinetic_energy": "O 54%, Al 40%"}, {"frequency_cm-1": 431, "symmetry": "A1 (∥ c)", "relative_intensity": 10, "raman_active": true, "kinetic_energy": "O 72%, Al 24%"}, {"frequency_cm-1": 439, "symmetry": "B1 (∥ a)", "relative_intensity": 9, "raman_active": true, "kinetic_energy": "O 73%, Al 24%"}, {"frequency_cm-1": 455, "symmetry": "A2", "relative_intensity": null, "raman_active": true, "kinetic_energy": "O 73%, Al 24%"}, {"frequency_cm-1": 455, "symmetry": "B1 (∥ a)", "relative_intensity": 0, "raman_active": true, "kinetic_energy": "O 81%"}, {"frequency_cm-1": 456, "symmetry": "A2", "relative_intensity": null, "raman_active": true, "kinetic_energy": "O 75%, Al 21%"}, {"frequency_cm-1": 457, "symmetry": "B2 (∥ b)", "relative_intensity": 0, "raman_active": true, "kinetic_energy": "O 87%"}, {"frequency_cm-1": 460, "symmetry": "B2 (∥ b)", "relative_intensity": 6, "raman_active": true, "kinetic_energy": "O 64%, Al 33%"}, {"frequency_cm-1": 466, "symmetry": "A1 (∥ c)", "relative_intensity": 0, "raman_active": true, "kinetic_energy": "O 86%"}, {"frequency_cm-1": 469, "symmetry": "A2", "relative_intensity": null, "raman_active": true, "kinetic_energy": "O 60%, Al 34%"}, {"frequency_cm-1": 471, "symmetry": "B1 (∥ a)", "relative_intensity": 11, "raman_active": true, "kinetic_energy": "O 71%, Al 18%"}, {"frequency_cm-1": 477, "symmetry": "B2 (∥ b)", "relative_intensity": 3, "raman_active": true, "kinetic_energy": "O 79%, Al 16%"}, {"frequency_cm-1": 480, "symmetry": "A1 (∥ c)", "relative_intensity": 0, "raman_active": true, "kinetic_energy": "O 73%, Al 18%"}, {"frequency_cm-1": 484, "symmetry": "A1 (∥ c)", "relative_intensity": 4, "raman_active": true, "kinetic_energy": "O 64%, Al 30%"}, {"frequency_cm-1": 486, "symmetry": "A2", "relative_intensity": null, "raman_active": true, "kinetic_energy": "O 79%"}, {"frequency_cm-1": 487, "symmetry": "B2 (∥ b)", "relative_intensity": 4, "raman_active": true, "kinetic_energy": "O 67%, Al 24%"}, {"frequency_cm-1": 496, "symmetry": "A2", "relative_intensity": null, "raman_active": true, "kinetic_energy": "O 76%, Al 17%"}, {"frequency_cm-1": 500, "symmetry": "B1 (∥ a)", "relative_intensity": 0, "raman_active": true, "kinetic_energy": "O 68%, Al 29%"}, {"frequency_cm-1": 518, "symmetry": "A1 (∥ c)", "relative_intensity": 8, "raman_active": true, "kinetic_energy": "O 79%"}, {"frequency_cm-1": 522, "symmetry": "B2 (∥ b)", "relative_intensity": 12, "raman_active": true, "kinetic_energy": "O 76%, Al 16%"}, {"frequency_cm-1": 525, "symmetry": "A2", "relative_intensity": null, "raman_active": true, "kinetic_energy": "O 81%"}, {"frequency_cm-1": 527, "symmetry": "B1 (∥ a)", "relative_intensity": 13, "raman_active": true, "kinetic_energy": "O 78%, Al 15%"}, {"frequency_cm-1": 548, "symmetry": "B2 (∥ b)", "relative_intensity": 2, "raman_active": true, "kinetic_energy": "O 60%, Al 37%"}, {"frequency_cm-1": 551, "symmetry": "B1 (∥ a)", "relative_intensity": 0, "raman_active": true, "kinetic_energy": "O 71%, Al 27%"}, {"frequency_cm-1": 558, "symmetry": "A1 (∥ c)", "relative_intensity": 0, "raman_active": true, "kinetic_energy": "O 63%, Al 36%"}, {"frequency_cm-1": 564, "symmetry": "A2", "relative_intensity": null, "raman_active": true, "kinetic_energy": "O 69%, Al 30%"}, {"frequency_cm-1": 578, "symmetry": "A2", "relative_intensity": null, "raman_active": true, "kinetic_energy": "O 68%, Al 30%"}, {"frequency_cm-1": 582, "symmetry": "B1 (∥ a)", "relative_intensity": 2, "raman_active": true, "kinetic_energy": "O 69%, Al 31%"}, {"frequency_cm-1": 589, "symmetry": "A2", "relative_intensity": null, "raman_active": true, "kinetic_energy": "O 63%, Al 36%", "motion": "stretches Al–O"}, {"frequency_cm-1": 589, "symmetry": "B1 (∥ a)", "relative_intensity": 3, "raman_active": true, "kinetic_energy": "O 66%, Al 33%", "motion": "stretches Al–O"}, {"frequency_cm-1": 593, "symmetry": "A1 (∥ c)", "relative_intensity": 0, "raman_active": true, "kinetic_energy": "O 66%, Al 33%"}, {"frequency_cm-1": 596, "symmetry": "B2 (∥ b)", "relative_intensity": 9, "raman_active": true, "kinetic_energy": "O 73%, Al 26%"}, {"frequency_cm-1": 599, "symmetry": "A1 (∥ c)", "relative_intensity": 8, "raman_active": true, "kinetic_energy": "O 58%, Al 41%"}, {"frequency_cm-1": 614, "symmetry": "B2 (∥ b)", "relative_intensity": 11, "raman_active": true, "kinetic_energy": "O 51%, Al 48%", "motion": "stretches Al–O"}, {"frequency_cm-1": 617, "symmetry": "A2", "relative_intensity": null, "raman_active": true, "kinetic_energy": "Al 57%, O 42%", "motion": "stretches Al–O"}, {"frequency_cm-1": 625, "symmetry": "B1 (∥ a)", "relative_intensity": 0, "raman_active": true, "kinetic_energy": "Al 58%, O 41%", "motion": "stretches Al–O"}, {"frequency_cm-1": 638, "symmetry": "B2 (∥ b)", "relative_intensity": 12, "raman_active": true, "kinetic_energy": "Al 66%, O 33%", "motion": "stretches Al–O"}, {"frequency_cm-1": 638, "symmetry": "A1 (∥ c)", "relative_intensity": 2, "raman_active": true, "kinetic_energy": "Al 70%, O 30%", "motion": "stretches Al–O"}, {"frequency_cm-1": 643, "symmetry": "B2 (∥ b)", "relative_intensity": 33, "raman_active": true, "kinetic_energy": "Al 55%, O 45%", "motion": "stretches Al–O"}, {"frequency_cm-1": 646, "symmetry": "A1 (∥ c)", "relative_intensity": 10, "raman_active": true, "kinetic_energy": "Al 58%, O 41%", "motion": "stretches Al–O"}, {"frequency_cm-1": 647, "symmetry": "B1 (∥ a)", "relative_intensity": 0, "raman_active": true, "kinetic_energy": "Al 59%, O 40%", "motion": "stretches Al–O"}, {"frequency_cm-1": 647, "symmetry": "A2", "relative_intensity": null, "raman_active": true, "kinetic_energy": "Al 63%, O 37%", "motion": "stretches Al–O"}, {"frequency_cm-1": 682, "symmetry": "A1 (∥ c)", "relative_intensity": 47, "raman_active": true, "kinetic_energy": "O 55%, Al 45%", "motion": "stretches Al–O"}, {"frequency_cm-1": 684, "symmetry": "A2", "relative_intensity": null, "raman_active": true, "kinetic_energy": "O 55%, Al 45%", "motion": "stretches Al–O"}, {"frequency_cm-1": 690, "symmetry": "B2 (∥ b)", "relative_intensity": 19, "raman_active": true, "kinetic_energy": "O 60%, Al 40%", "motion": "stretches Al–O"}, {"frequency_cm-1": 697, "symmetry": "B1 (∥ a)", "relative_intensity": 3, "raman_active": true, "kinetic_energy": "O 60%, Al 39%", "motion": "stretches Al–O"}, {"frequency_cm-1": 736, "symmetry": "A1 (∥ c)", "relative_intensity": 29, "raman_active": true, "kinetic_energy": "O 72%, Al 28%", "motion": "stretches Al–O"}, {"frequency_cm-1": 737, "symmetry": "A2", "relative_intensity": null, "raman_active": true, "kinetic_energy": "O 69%, Al 31%", "motion": "stretches Al–O"}, {"frequency_cm-1": 742, "symmetry": "B2 (∥ b)", "relative_intensity": 18, "raman_active": true, "kinetic_energy": "O 72%, Al 28%", "motion": "stretches Al–O"}, {"frequency_cm-1": 750, "symmetry": "B1 (∥ a)", "relative_intensity": 5, "raman_active": true, "kinetic_energy": "O 69%, Al 30%", "motion": "stretches Al–O"}, {"frequency_cm-1": 752, "symmetry": "B2 (∥ b)", "relative_intensity": 1, "raman_active": true, "kinetic_energy": "O 71%, Al 29%", "motion": "stretches Al–O"}, {"frequency_cm-1": 752, "symmetry": "A1 (∥ c)", "relative_intensity": 96, "raman_active": true, "kinetic_energy": "O 71%, Al 29%", "motion": "stretches Al–O"}, {"frequency_cm-1": 754, "symmetry": "A1 (∥ c)", "relative_intensity": 4, "raman_active": true, "kinetic_energy": "O 76%, Al 24%", "motion": "stretches Al–O"}, {"frequency_cm-1": 762, "symmetry": "B1 (∥ a)", "relative_intensity": 74, "raman_active": true, "kinetic_energy": "O 71%, Al 28%", "motion": "stretches Al–O"}, {"frequency_cm-1": 777, "symmetry": "A2", "relative_intensity": null, "raman_active": true, "kinetic_energy": "O 71%, Al 29%", "motion": "stretches Al–O"}, {"frequency_cm-1": 778, "symmetry": "B2 (∥ b)", "relative_intensity": 7, "raman_active": true, "kinetic_energy": "O 71%, Al 28%", "motion": "stretches Al–O"}, {"frequency_cm-1": 782, "symmetry": "A2", "relative_intensity": null, "raman_active": true, "kinetic_energy": "O 71%, Al 29%", "motion": "stretches Al–O"}, {"frequency_cm-1": 782, "symmetry": "A1 (∥ c)", "relative_intensity": 2, "raman_active": true, "kinetic_energy": "O 68%, Al 32%", "motion": "stretches Al–O"}, {"frequency_cm-1": 782, "symmetry": "B2 (∥ b)", "relative_intensity": 100, "raman_active": true, "kinetic_energy": "O 65%, Al 35%", "motion": "stretches Al–O"}, {"frequency_cm-1": 783, "symmetry": "B1 (∥ a)", "relative_intensity": 0, "raman_active": true, "kinetic_energy": "O 67%, Al 33%", "motion": "stretches Al–O"}, {"frequency_cm-1": 789, "symmetry": "A2", "relative_intensity": null, "raman_active": true, "kinetic_energy": "O 65%, Al 35%", "motion": "stretches Al–O"}, {"frequency_cm-1": 790, "symmetry": "A1 (∥ c)", "relative_intensity": 0, "raman_active": true, "kinetic_energy": "O 68%, Al 31%", "motion": "stretches Al–O"}, {"frequency_cm-1": 791, "symmetry": "B2 (∥ b)", "relative_intensity": 34, "raman_active": true, "kinetic_energy": "O 72%, Al 27%", "motion": "stretches Al–O"}, {"frequency_cm-1": 791, "symmetry": "B1 (∥ a)", "relative_intensity": 0, "raman_active": true, "kinetic_energy": "O 67%, Al 33%", "motion": "stretches Al–O"}, {"frequency_cm-1": 794, "symmetry": "A2", "relative_intensity": null, "raman_active": true, "kinetic_energy": "O 72%, Al 28%", "motion": "stretches Al–O"}, {"frequency_cm-1": 802, "symmetry": "B1 (∥ a)", "relative_intensity": 30, "raman_active": true, "kinetic_energy": "O 77%, Al 23%", "motion": "stretches Al–O"}, {"frequency_cm-1": 803, "symmetry": "B2 (∥ b)", "relative_intensity": 2, "raman_active": true, "kinetic_energy": "O 77%, Al 23%", "motion": "stretches Al–O"}, {"frequency_cm-1": 804, "symmetry": "B1 (∥ a)", "relative_intensity": 41, "raman_active": true, "kinetic_energy": "O 69%, Al 31%", "motion": "stretches Al–O"}, {"frequency_cm-1": 806, "symmetry": "A1 (∥ c)", "relative_intensity": 0, "raman_active": true, "kinetic_energy": "O 72%, Al 28%", "motion": "stretches Al–O"}, {"frequency_cm-1": 813, "symmetry": "A2", "relative_intensity": null, "raman_active": true, "kinetic_energy": "O 73%, Al 27%", "motion": "stretches Al–O"}, {"frequency_cm-1": 814, "symmetry": "A1 (∥ c)", "relative_intensity": 24, "raman_active": true, "kinetic_energy": "O 74%, Al 26%", "motion": "stretches Al–O"}, {"frequency_cm-1": 823, "symmetry": "A2", "relative_intensity": null, "raman_active": true, "kinetic_energy": "O 78%, Al 22%", "motion": "stretches Al–O"}, {"frequency_cm-1": 835, "symmetry": "B2 (∥ b)", "relative_intensity": 26, "raman_active": true, "kinetic_energy": "O 78%, Al 22%", "motion": "stretches Al–O"}, {"frequency_cm-1": 837, "symmetry": "B1 (∥ a)", "relative_intensity": 17, "raman_active": true, "kinetic_energy": "O 75%, Al 24%", "motion": "stretches Al–O"}, {"frequency_cm-1": 839, "symmetry": "A1 (∥ c)", "relative_intensity": 2, "raman_active": true, "kinetic_energy": "O 76%, Al 23%", "motion": "stretches Al–O"}, {"frequency_cm-1": 843, "symmetry": "B1 (∥ a)", "relative_intensity": 12, "raman_active": true, "kinetic_energy": "O 79%, Al 20%", "motion": "stretches Al–O"}, {"frequency_cm-1": 845, "symmetry": "B2 (∥ b)", "relative_intensity": 3, "raman_active": true, "kinetic_energy": "O 77%, Al 22%", "motion": "stretches Al–O"}, {"frequency_cm-1": 849, "symmetry": "A2", "relative_intensity": null, "raman_active": true, "kinetic_energy": "O 78%, Al 21%", "motion": "stretches Al–O"}, {"frequency_cm-1": 849, "symmetry": "A1 (∥ c)", "relative_intensity": 0, "raman_active": true, "kinetic_energy": "O 80%, Al 20%", "motion": "stretches Al–O"}, {"frequency_cm-1": 861, "symmetry": "B2 (∥ b)", "relative_intensity": 2, "raman_active": true, "kinetic_energy": "O 72%, Al 28%", "motion": "stretches Al–O"}, {"frequency_cm-1": 868, "symmetry": "B1 (∥ a)", "relative_intensity": 0, "raman_active": true, "kinetic_energy": "O 69%, Al 30%", "motion": "stretches Al–O"}, {"frequency_cm-1": 873, "symmetry": "A2", "relative_intensity": null, "raman_active": true, "kinetic_energy": "O 69%, Al 30%", "motion": "stretches Al–O"}, {"frequency_cm-1": 897, "symmetry": "A1 (∥ c)", "relative_intensity": 0, "raman_active": true, "kinetic_energy": "O 76%, Al 24%", "motion": "stretches Al–O"}, {"frequency_cm-1": 909, "symmetry": "B1 (∥ a)", "relative_intensity": 28, "raman_active": true, "kinetic_energy": "O 74%, Al 26%", "motion": "stretches Al–O"}, {"frequency_cm-1": 910, "symmetry": "A2", "relative_intensity": null, "raman_active": true, "kinetic_energy": "O 74%, Al 26%", "motion": "stretches Al–O"}, {"frequency_cm-1": 937, "symmetry": "B2 (∥ b)", "relative_intensity": 0, "raman_active": true, "kinetic_energy": "O 70%, Al 29%", "motion": "stretches Al–O"}]}, "ground_state": {"method": "r²SCAN", "program": "dft", "energy_above_hull_meV_per_atom": 9, "magnetic_order": "none"}, "notes_on_the_results": {"notes": ["The second strongest line, at 752 cm⁻¹, is 96% as strong as the strongest, so a small error could make them change places.", "The Born charges, as means over directions and each element's atoms, are 2.38 for Ca, 1.86 for Zn, 2.52 for Al and −1.91 for O. A line's dipole needn't follow from the mean Born charges, since their principal values run from −2.58 to −1.36 for O."]}, "run_times": {"this_property": ["r²SCAN DFPT Γ-point phonons, permittivity and Born charges with their ground state (72 atoms, 12 k-points, further k-points of its own for the field's response): 17 min on 16 vCPUs (Intel Xeon)."]}}